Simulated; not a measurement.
{"formula": "AgAu8Zn6", "space_group": "R-3", "property": "plasma frequency and Fermi velocity", "method": {"name": "r²SCAN", "program": "The DFT code and BoltzTraP2 26.3.1", "known_error": "In our tests on 28 metals, its plasma frequencies missed the measured ones by 13% in the median and were mostly too high, most of all in the magnets Fe and FeSn, at 1.7 and 2.6 times the measured."}, "notes": ["BoltzTraP2 interpolated the bands from 2892 irreducible k-points. The sums over the Fermi surface are at 300 K, without spin–orbit coupling. The plasma frequency is Drude's, unscreened. All electrons are taken to have one mean free path λ, which isn't calculated. Correlations that make electrons heavier are left out."], "values": {"plasma_frequency_eV": 5.36, "rms_fermi_velocity_1e5_m_per_s": 8.26, "resistivity_times_mean_free_path_1e-16_ohm_m2": 15.5, "lowest_plasma_frequency_eV": 5.04, "highest_plasma_frequency_eV": 5.94, "resistivity_times_mean_free_path_along_best_axis_1e-16_ohm_m2": 13.4, "resistivity_times_mean_free_path_along_worst_axis_1e-16_ohm_m2": 16.8}, "structure": {"cell": {"a": 7.512, "c": 15.891}, "sites": [["Ag", "3a", 0, 0, 0], ["Au", "6c", 0, 0, 0.3824], ["Au", "18f", 0.0059, 0.3036, 0.118], ["Zn", "18f", 0.0055, 0.2984, 0.2834]], "relaxed_in": "r²SCAN", "starting_structure": "a calculated one from the Alexandria database"}, "ground_state": {"method": "r²SCAN", "program": "dft", "energy_above_hull_meV_per_atom": 52, "magnetic_order": "none"}, "notes_on_the_results": {"notes": ["The plasma frequency is 5.04 eV in the ab plane and 5.94 along c, with a root mean square of 5.36. On their own k-mesh, these sums have 0.28 states per eV and atom at the Fermi level.", "The resistivity times λ is 16.8 × 10⁻¹⁶ Ω m² in the ab plane and 13.4 along c, with a harmonic mean of 15.5."]}, "run_times": {"this_property": ["r²SCAN single point with band energies, 13 runs (15 atoms, 162 k-points): from 17 s (bands at 56 k-points) to 1.8 min (bands at 723 k-points) on 16 vCPUs (Intel Xeon), summing to 15 min.", "BoltzTraP2, band interpolation and Boltzmann transport, 5 runs (15 atoms, 7 bands): from 5 s (56 irreducible k-points) to 47 s (2,892 irreducible k-points) on 4 vCPUs (AMD EPYC), summing to 81 s.", "Together these used 4.1 vCPU-hours."]}}